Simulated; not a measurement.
{"formula": "Tl2NpTe2O8", "space_group": "P-1", "property": "orbital make-up of the electronic states", "method": {"name": "r²SCAN+U (U = 1 eV on Np), with Löwdin's projections of the states", "program": "dft", "known_error": "We haven't tested it with a U on an f shell, and without a U another choice of orbitals often changes a share by 10 to 60% of itself, and typically moves a centre by 0.1 eV, or by 0.3 for an early metal's d and 0.7 for a metal's p."}, "notes": ["The DFT code projects the states on free atoms' orbitals, made orthogonal by Löwdin's method, and our own script averages over energy, so counts and shares are approximate.", "A shell's centre is the mean energy of the middle 80% of its filled states, over all its element's atoms, and its marks are the means around their 10% and 90% points. Its count includes its share of the bonds, so a formally empty shell has one too.", "What a shell has below the lowest energy that is counted, as in the 2s bands of N, O and F, is left out, so its count can be short.", "Energies are from the valence-band top, and states are counted down to −12 eV, or −17 for Tl 6s and Te 5s. A shell may have gaps between its marks, so its centre is a mean and needn't be a level. Weight in a distant band can pull a mark far out, and the centre too.", "The U lowers the filled states of the shell that it acts on and raises the empty ones, so these figures depend on its size.", "In reality the 5f states of Np are much changed by spin–orbit coupling and by correlation, which are left out, so their figures are only a rough guide.", "The shares of the highest filled and the lowest empty state are means over any states that are degenerate with them. Those within 0.3 eV can differ, since a flatter band nearby can outweigh that state.", "The rest of the states lies in shells that aren't named, such as most elements' outer s, or in no orbital, as between the atoms. Most metals' empty p shells aren't projected on, so their neighbours' counts and shares take in part of that weight.", "The d shell of Np is wide enough to take in part of the neighbours' states, so its weight in the filled states can be too high.", "These states are calculated without spin–orbit coupling, which would split Te 5p and Tl 6p.", "The remaining notes are on the crystal's structure and ground state.", "The ground state's moments on neptunium are the spins alone, without the orbital moments that spin–orbit coupling brings. The real moments on neptunium, and their order, may be quite different, or they may vanish.", "With spin–orbit coupling a gap in r²SCAN+U is usually too narrow, so it needn't be nearer the real one than the gap without.", "r²SCAN+U can choose the wrong magnetic order, or give one to a crystal that really has none."], "caution": "The crystal's structure or ground state is in some doubt; see the notes after the results.", "structure": {"cell": {"a": 7.529, "b": 7.957, "c": 9.084, "alpha": 92.83, "beta": 107.94, "gamma": 108.1}, "sites": [["Tl", "2i", 0.037, 0.418, 0.1844], ["Tl", "2i", 0.2865, 0.4304, 0.5978], ["Np", "2i", 0.1203, 0.9412, 0.2154], ["Te", "2i", 0.3334, 0.9067, 0.6301], ["Te", "2i", 0.3868, 0.2863, 0.9837], ["O", "2i", 0.0168, 0.0776, 0.3027], ["O", "2i", 0.1657, 0.7864, 0.4291], ["O", "2i", 0.1682, 0.1436, 0.05], ["O", "2i", 0.1764, 0.3044, 0.814], ["O", "2i", 0.2269, 0.8086, 0.1286], ["O", "2i", 0.2795, 0.7144, 0.737], ["O", "2i", 0.4243, 0.1124, 0.3784], ["O", "2i", 0.4314, 0.4958, 0.1175]], "relaxed_in": "r²SCAN+U (U = 1 eV on Np)", "starting_structure": "a guess, made by putting other elements into another crystal's structure, and relaxing or resizing it with learned potentials"}, "values": {"filled_shells": {"Tl 6s": {"electrons_per_atom": 1.8, "centre_eV": -2.83, "lower_mark_eV": -5.1, "upper_mark_eV": -0.3}, "Tl 6p": {"electrons_per_atom": 0.6, "centre_eV": -2.55, "lower_mark_eV": -5.0, "upper_mark_eV": -0.5}, "Np 6d": {"electrons_per_atom": 1.7, "centre_eV": -3.89, "lower_mark_eV": -5.5, "upper_mark_eV": -2.2}, "Np 5f": {"electrons_per_atom": 3.6, "centre_eV": -1.85, "lower_mark_eV": -3.5, "upper_mark_eV": -0.4}, "Te 5s": {"electrons_per_atom": 1.3, "centre_eV": -8.25, "lower_mark_eV": -10.2, "upper_mark_eV": -1.2}, "Te 5p": {"electrons_per_atom": 1.9, "centre_eV": -4.05, "lower_mark_eV": -5.6, "upper_mark_eV": -1.1}, "O 2p": {"electrons_per_atom": 4.7, "centre_eV": -2.62, "lower_mark_eV": -5.2, "upper_mark_eV": -0.8}}, "shares_within_0.3_eV_of_the_valence_band_top_percent": {"O 2p": 58, "Tl 6s": 20, "Te 5p": 5, "Np 5f": 5, "Te 5s": 5, "Tl 6p": 4, "the rest": 3}, "shares_within_0.3_eV_of_the_conduction_band_bottom_percent": {"Np 5f": 85, "O 2p": 10, "Te 5p": 2, "Np 6d": 1, "Tl 6p": 1, "the rest": 2}, "shares_of_the_highest_filled_state_percent": {"O 2p": 57, "Tl 6s": 23, "Te 5s": 6, "Te 5p": 5, "Tl 6p": 4, "Np 5f": 3, "the rest": 2}, "shares_of_the_lowest_empty_state_percent": {"Np 5f": 87, "O 2p": 8, "Te 5p": 1, "Tl 6p": 1, "Np 6d": 1, "the rest": 1}}, "ground_state": {"method": "r²SCAN+U", "program": "dft", "energy_above_hull_meV_per_atom": 14, "magnetic_order": "antiferromagnetic"}, "notes_on_the_results": {"notes": ["The remaining notes are on the crystal's structure and ground state.", "The electrons with a U may settle in several states, and this is the lowest that a search found in this cell."]}, "run_times": {"this_property": ["r²SCAN+U single point with density of states (26 atoms, 48 k-points, 504-point k-mesh for the density of states, spin-polarised): 16 min on 16 vCPUs (Intel Xeon)."]}}